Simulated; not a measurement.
{"property": "formation energy and charge levels of a defect in a 2D semiconductor or insulator", "host": "monolayer h-BN (honeycomb)", "formula": "BN", "defect": "As on a site of B", "symbol": "As_B", "series": ["Atoms on a site of B, in monolayer h-BN, with what is put in changing", "Monolayers with As on the site of a cation, with the host changing"], "method": "Plane-wave PAW DFT in our DFT code, on a free-standing monolayer that repeats only in its plane, with no symmetry and no vibrations. r²SCAN+rVV10 made 64 rough relaxations in a cell of 50 sites at one k-point, from different sites, remade bonds, random moves and net spins, and from the lowest neutral shapes among 120 relaxations in the learned potential PET-MAD and in another. r²SCAN+rVV10 relaxed the lowest few at each charge in the main cell of 162 sites at Γ, and HSE06, which has no dispersion here, relaxed the lowest few of those, and each charge's shape at the next. r²SCAN+rVV10 also tried HSE06's lowest. rev-vdW-DF2 relaxed only r²SCAN+rVV10's lowest, or failing that HSE06's. Each of these three functionals has its own lattice, which is held. Forces were brought under 0.025 eV/Å. The charges from −2 to +2 were tried. The screened hybrid is a single point on HSE06's structure. It is r²SCAN with a share of exact exchange that follows the sheet's calculated screening, from 18% at short range to 100% at long range. Spin–orbit coupling is only in the values that name it, which are single points with any moment along the normal. Each listed charge's lowest state in the main cell was tested by our DFT code's search for lower electronic states. A charged cell is corrected to a lone defect by our own form of the dielectric-slab correction (after Komsa and others, Phys. Rev. X 4, 031044), with r²SCAN+rVV10's static polarisabilities and the far atoms' potentials.", "lab_check_and_known_error": "This kind missed its lab check for levels, sites and ionisation energies, and passed it for the type of doping. The levels were measured by tunnelling in Mo and W dichalcogenides on substrates, while these sheets are free, and are themselves uncertain by 0.1 to 0.35 eV. With spin–orbit shifts added, HSE06's one-electron levels missed 21 measured depths by 0.30 eV on average (14% of the gap, against a mark of 10%), mostly by being shallower, and ordered 87% of clearly different pairs rightly. Its charge transition levels missed 12 by 0.29 eV (15%), the screened hybrid's by 0.27 (14%), and both ordered only 55% rightly. HSE06 had the measured type of doping in 24 of 26 cases, and the site, shape or spin in 10 of 14, some of them measured on thicker crystals, and two hosts' ionisation energies missed by 3% on average. Before doubtful measurements were set aside those were 25 of 29, 10 of 15 and, for three hosts, 6%. No formation energy was checked against a measurement. In r²SCAN+rVV10, and mostly in Mo and W dichalcogenides, a cell about twice as large moved formation energies and levels by 0.02 eV on average (under 1% of the mean energy or gap), though a shallow carrier's can move by 0.2. In that functional VASP repeated 49 formation energies to 0.02 eV on average (0.7% of their mean size), and 99 levels to under 0.01 eV (0.3% of the gap). In 59 cases from across this kind, a search with three times the starts found an HSE06 state that was over 0.1 eV lower (4% of a typical gap) at 10 of 195 charges, by up to 0.85 eV, though at none in a Mo or W dichalcogenide.", "definitions": "A defect counts as named while its guests stay near their sites and no other atom leaves its own by most of a bond. Other defects of the same atoms, such as swaps, weren't searched in full. Charge transition levels are thermodynamic, between the lowest shapes and spins found at each charge, and include the weakly screened energy of charging a sheet in vacuum. Of the band gaps, only the screened hybrid's and G₀W₀'s have that energy too, so a level just beyond another method's edge (a negative depth) can be inside a free sheet's gap. The screened hybrid's depths can be a few tenths of an eV too large, as its gap is mostly wider than G₀W₀'s and lacks spin–orbit coupling. A substrate or a dielectric would narrow the gap, and make donors and acceptors shallower. A carrier spreads over the cell if its mean weight on the outer half of the atoms is over 60% of that on all. A charge that is only such a carrier isn't counted, and a method that doesn't hold a charge has no value for its levels. A defect that is positive at mid-gap acts as a donor, and one that is negative as an acceptor, while a neutral one may still be a deep trap. There two charges are given where a level lies within 0.1 eV, and a neutral defect's spread carrier counts as given up. The screening length is 2π times the in-plane polarisability. One-electron levels are Kohn–Sham eigenvalues above that method's valence band, aligned by the far atoms with no charge correction. They're among the ten bands on either side of the last filled one, less those that spread over the cell. Without spin or spin–orbit coupling each holds two electrons. HSE06's solid reservoirs have r²SCAN+rVV10's cells, which are scaled to its own minimum unless they hold layers, chains or molecules. In a limit that is rich in one of the host's elements, the monolayer sets the other's, and no further compound is considered. A method in which the monolayer is unstable against its elements has no such limits. Heights count from the bent sheet, and nearest atoms are in Å from the defect's middle, with z along the normal. Moments are Hirshfeld's. A small v is a vacancy.", "notes": ["The bottom of this sheet's conduction band is a weakly bound state near the vacuum level, so depths from it are less sure.", "As_B(+1) bends or strains the whole cell, so its energy depends on the cell's size.", "At the charge +2, HSE06 didn't hold a further hole at the defect.", "At the charge -1, r²SCAN+rVV10 didn't hold a further electron at the defect.", "At the charge -2, r²SCAN+rVV10 didn't hold a further electron at the defect."], "host_values": {"lattice_constants_Å": {"HSE06": [2.495], "r²SCAN+rVV10": [2.499], "rev-vdW-DF2": [2.509]}, "bonds_in_HSE06_Å": {"B–N": [1.44]}, "band_gap_eV": {"HSE06": 5.67, "screened hybrid": 7.72, "r²SCAN+rVV10": 5.21, "rev-vdW-DF2": 4.36, "r²SCAN+rVV10 with spin–orbit coupling": 5.21, "G₀W₀ from r²SCAN, on HSE06's structure": 7.34}, "valence_band_from_the_vacuum_eV": {"HSE06": -6.57, "screened hybrid": -7.85, "r²SCAN+rVV10": -6.04, "rev-vdW-DF2": -5.97, "r²SCAN+rVV10 with spin–orbit coupling": -6.04}, "static_screening_length_in_r²SCAN+rVV10_Å": 8.6, "formation_energy_eV_per_formula_unit": {"HSE06": -2.67, "r²SCAN+rVV10": -2.69, "rev-vdW-DF2": -2.55}}, "formation_energy_when_neutral_eV": {"caution": "Some of these results are doubtful; see the notes after them.", "from solid As (R-3m) and α-B": {"HSE06": 4.04, "r²SCAN+rVV10": 4.05, "rev-vdW-DF2": 3.98}, "on the two limits": "They are lower bounds, since a guest's own compounds with the host's elements may form first, which can raise them by several eV.", "B-rich, with As from solid As (R-3m)": {"HSE06": 4.04, "r²SCAN+rVV10": 4.05, "rev-vdW-DF2": 3.98}, "N-rich, with As from solid As (R-3m)": {"HSE06": 1.37, "r²SCAN+rVV10": 1.36, "rev-vdW-DF2": 1.43}, "notes_on_the_results": {"caution": ["The defect bends or strains the whole cell, so its energies depend on the cell's size, and a substrate would change them."]}}, "charge_with_the_Fermi_level_at_mid_gap": {"HSE06": "0", "screened hybrid": "0", "r²SCAN+rVV10": "0", "rev-vdW-DF2": "0"}, "charges_stable_within_the_gap": {"HSE06": [0], "screened hybrid": [1, 0]}, "charge_transition_levels": [{"transition": "(+1/0)", "from_the_vacuum_eV": {"HSE06": -7.01, "screened hybrid": -7.1}, "above_the_valence_band_eV": {"HSE06": -0.44, "screened hybrid": 0.75}, "below_the_conduction_band_eV": {"HSE06": 6.11, "screened hybrid": 6.97}}], "agreement_of_the_methods": "HSE06, r²SCAN+rVV10 and rev-vdW-DF2 agree on the sign of the formation energy from the elements, and span 0.07 eV, or 2% of the largest. HSE06, screened hybrid, r²SCAN+rVV10 and rev-vdW-DF2 agree on its charge at mid-gap. From the vacuum, the 2 functionals' (+1/0) levels span 0.09 eV, or 2% of HSE06's gap.", "states": [{"charge": 1, "method": "HSE06", "net_spin_μB": 1, "structure": "One As lies 0.90 Å along the normal from a site of B, with 3 N at 1.76 Å. The sheet bends by 0.8 Å across the cell.", "largest_moments_μB": ["As 0.37", "N 0.14", "N 0.14", "N 0.14"], "Bader_charges_e": ["As +1.87"], "one_electron_levels_in_the_gap_eV": {"HSE06": ["5.03 (×2): up, empty, 42% on B, 31% on N, 28% on As", "5.46: up, empty, 75% on B, 24% on N", "5.60: up, empty, 48% on N, 45% on B, 7% on As", "0.45: down, empty, 54% on N, 37% on As, 9% on B", "5.17 (×2): down, empty, 50% on B, 30% on N, 20% on As", "5.46: down, empty, 75% on B, 24% on N", "5.63: down, empty, 49% on N, 46% on B, 5% on As"]}, "charge_correction_eV": 0.91, "nearest_atoms": ["As 0.00 0.00 1.60", "N 0.00 1.60 0.85", "N 1.39 -0.80 0.86", "N -1.39 -0.80 0.85", "B -1.29 2.23 0.62", "B 1.29 2.23 0.62", "B 1.29 -2.23 0.62", "B 2.58 0.00 0.62", "B -2.58 0.00 0.62", "B -1.29 -2.23 0.62", "N 2.51 1.45 0.60", "N -2.51 1.45 0.61", "N 0.00 -2.90 0.61"]}, {"charge": 0, "method": "HSE06", "net_spin_μB": 0, "structure": "One As lies 1.12 Å along the normal from a site of B, with 3 N at 1.83 Å. The sheet bends by 0.8 Å across the cell.", "Bader_charges_e": ["As +1.59"], "one_electron_levels_in_the_gap_eV": {"HSE06": ["0.17: filled, 66% on N, 25% on As, 10% on B"], "r²SCAN+rVV10 with spin–orbit coupling": ["0.13 (×2): filled", "4.96 (×2): empty", "5.01 (×2): empty"]}, "nearest_atoms": ["As 0.00 0.00 1.82", "N 0.00 1.58 0.89", "N 1.37 -0.79 0.89", "N -1.37 -0.79 0.89", "B 2.54 -0.01 0.61", "B -1.26 2.20 0.62", "B 1.28 -2.19 0.62", "B 1.26 2.20 0.61", "B -2.54 -0.01 0.62", "B -1.28 -2.19 0.62", "N 2.51 1.45 0.61", "N -2.51 1.45 0.62", "N 0.00 -2.89 0.62"]}], "run_times": ["r²SCAN+rVV10 single point in our DFT code (50 atoms): 9 s on 4 vCPUs (AMD EPYC).", "r²SCAN+rVV10 rough relaxations of the search, up to eight in turn, in our DFT code, 15 runs (50 atoms): 26 to 2,697 s each on 4 vCPUs (AMD EPYC, Intel Xeon).", "relaxations with a learned potential, and not DFT (50 atoms): 3 s on one shared H100.", "relaxations with the learned potential PET-MAD, and not DFT (50 atoms): 99 s on 16 vCPUs (AMD EPYC).", "r²SCAN+rVV10 single point in our DFT code, 3 runs (162 atoms): 28 to 49 s each on 16 vCPUs (AMD EPYC).", "r²SCAN+rVV10 relaxation in our DFT code, 6 runs (162 atoms): 76 to 2,944 s each on 16 vCPUs (AMD EPYC, Intel Xeon).", "HSE06 single point in our DFT code (162 atoms): 16 s on one H200.", "HSE06 relaxation in our DFT code, 3 runs (162 atoms): 13 to 25 s each on one H200.", "HSE06 search for a lower electronic state in our DFT code, 2 runs (162 atoms): 29 to 40 s each on one H200.", "screened hybrid single point in our DFT code (162 atoms): 33 s on one H200.", "screened hybrid single point with a search for a lower electronic state in our DFT code, 2 runs (162 atoms): 44 to 70 s each on one H200.", "rev-vdW-DF2 single point in our DFT code (162 atoms): 27 s on 16 vCPUs (AMD EPYC).", "rev-vdW-DF2 relaxation with a search for a lower electronic state in our DFT code, 2 runs (162 atoms): 79 to 274 s each on 16 vCPUs (AMD EPYC).", "r²SCAN+rVV10 search for a lower electronic state in our DFT code (162 atoms): 131 s on 16 vCPUs (AMD EPYC).", "r²SCAN+rVV10 spin–orbit single point in our DFT code (162 atoms): 14 s on one H200.", "r²SCAN+rVV10 spin–orbit single point with a search for a lower electronic state in our DFT code (162 atoms): 12 s on one H200."]}